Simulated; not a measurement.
{"material": "amorphous Hf₀.₅Si₀.₅O₁.₂₂N₀.₅₂ on Si", "family": "amorphous insulators on silicon, germanium and other cubic channels", "design": {"channel": "Si", "host": "Si", "guest": "Hf", "share": 0.5, "nitrogen": 0.3}, "what": "one cell of amorphous Hf₀.₅Si₀.₅O₁.₂₂N₀.₅₂", "formula": "Hf21N22O51Si21", "method": "Quenched from the melt with the learned potential PET-MAD, which also gave the vibrations, and relaxed with its cell in r²SCAN (our DFT code). The gap with vibrations is from one snapshot, so its difference from the gap at rest is noisy. A gap is at Γ. It passes over one filled level for every 20 anions, and up to as many empty ones that are spread over fewer than ten atoms. The optical permittivity is from r²SCAN in VASP.", "check_against_measurements": {"summary": "This method failed its check, against internal photoemission from one group on 12 channels and photoemission from seven groups on silicon. Between channels, a change in the insulator's conduction edge over the channel's valence edge was 0.68 eV off (root mean square), where 0.5 was allowed and predicting no change gives 0.70. A change of insulator was 0.69 eV off for electrons, against 0.64, and 0.87 for holes, against 0.92. Without silica, both were about twice as far off as predicting no change. Against internal photoemission, the conduction edges of insulators other than silica lay 0.5 eV too low on silicon, on average, and 0.5 eV too high on germanium. Barriers for holes were 0.7 eV too high on average, and Al₂O₃'s and HfO₂'s on silicon 0.9 to 2.3 eV too high. Nine of the alloy channels weren't compared, SiGe among them. The channel's gap, which the barrier for electrons subtracts, is unchecked, as are the density, the permittivity and the bonds.", "properties": {}}, "caveats": ["By our own rule, a cell is partly crystallised if its cations' strongest Bragg peak is over half a perfect crystal's. Glassy ones have 0.15 to 0.4 of it, and some lie between.", "The hybrid's gaps of these glasses can miss those of real films by about 2 eV either way. Silica's is 9.9 eV against a measured 8.9 (Afanas'ev and Stesmans, 2000)."], "quench_ps": 14.1, "partly_crystallised": false, "density_g_cm3": 5.834, "optical_permittivity_zz": 3.652, "gap_ev": {"r2scan": 3.833, "hse06": 4.746, "dielectric_dependent_pbe0": 5.696, "dielectric_dependent_pbe0_with_vibrations": 5.602}, "cations": {"Hf": {"anions_around": 6.0, "median_bond_angstrom": 2.118}, "Si": {"anions_around": 4.0, "median_bond_angstrom": 1.673}}, "largest_force_left_ev_angstrom": 0.048, "structure_from_learned_potential": {"lattice_angstrom": [[11.618, 0.0, 0.0], [0.0, 11.618, 0.0], [0.0, 0.0, 11.618]], "sites_fractional": [["O", 0.7131, 0.4521, 0.8622], ["O", 0.1806, 0.0351, 0.9197], ["O", 0.9565, 0.3258, 0.3257], ["N", 0.1576, 0.3868, 0.471], ["Hf", 0.3428, 0.3984, 0.2433], ["O", 0.5156, 0.4711, 0.736], ["O", 0.8461, 0.3271, 0.9948], ["Hf", 0.7828, 0.9587, 0.0977], ["Si", 0.0945, 0.3288, 0.3456], ["Hf", 0.192, 0.8237, 0.4316], ["N", 0.1674, 0.0448, 0.1639], ["Hf", 0.6476, 0.8341, 0.7933], ["Si", 0.022, 0.7108, 0.2143], ["O", 0.8552, 0.8438, 0.996], ["Hf", 0.0206, 0.0623, 0.4911], ["O", 0.0782, 0.3914, 0.6812], ["Hf", 0.1774, 0.7063, 0.7103], ["Si", 0.7871, 0.6323, 0.1119], ["Hf", 0.1486, 0.3812, 0.8504], ["Hf", 0.6463, 0.7968, 0.4898], ["O", 0.3188, 0.2241, 0.1989], ["N", 0.7639, 0.3059, 0.4506], ["O", 0.5687, 0.2163, 0.1254], ["O", 0.9894, 0.6025, 0.663], ["Si", 0.0531, 0.9644, 0.2049], ["Si", 0.0796, 0.0694, 0.833], ["O", 0.0698, 0.9491, 0.3474], ["N", 0.0885, 0.6178, 0.1236], ["O", 0.3084, 0.5372, 0.3646], ["N", 0.4022, 0.0451, 0.0039], ["O", 0.1089, 0.034, 0.7012], ["Hf", 0.0269, 0.6061, 0.9488], ["O", 0.8444, 0.4329, 0.6301], ["Si", 0.8333, 0.4508, 0.9289], ["Si", 0.9242, 0.8588, 0.8757], ["O", 0.9256, 0.01, 0.1693], ["Si", 0.4144, 0.7492, 0.639], ["Si", 0.5296, 0.9532, 0.2918], ["N", 0.302, 0.8183, 0.5742], ["O", 0.5158, 0.2603, 0.6312], ["O", 0.8988, 0.1153, 0.3907], ["N", 0.956, 0.4588, 0.8444], ["O", 0.9625, 0.9988, 0.872], ["N", 0.6642, 0.7246, 0.1052], ["Hf", 0.2565, 0.0936, 0.3025], ["O", 0.3751, 0.053, 0.7581], ["O", 0.0366, 0.2036, 0.8525], ["O", 0.5774, 0.1737, 0.3559], ["N", 0.861, 0.5484, 0.4312], ["N", 0.512, 0.7023, 0.5417], ["O", 0.0289, 0.213, 0.5664], ["Si", 0.1347, 0.2971, 0.5867], ["Si", 0.78, 0.443, 0.5015], ["O", 0.1536, 0.5726, 0.8287], ["O", 0.0302, 0.7654, 0.8688], ["Si", 0.2431, 0.5064, 0.4836], ["N", 0.7472, 0.0841, 0.9932], ["O", 0.1717, 0.6153, 0.5357], ["N", 0.8298, 0.8382, 0.7698], ["O", 0.2445, 0.2319, 0.6422], ["Hf", 0.3541, 0.6784, 0.1741], ["Hf", 0.2623, 0.1346, 0.0375], ["O", 0.4286, 0.7578, 0.0217], ["Hf", 0.3894, 0.9159, 0.8889], ["O", 0.6328, 0.0183, 0.2083], ["O", 0.6141, 0.6944, 0.8813], ["N", 0.8757, 0.694, 0.2195], ["O", 0.6873, 0.9025, 0.6268], ["N", 0.3468, 0.6457, 0.7191], ["N", 0.4904, 0.6052, 0.2514], ["O", 0.364, 0.4851, 0.5616], ["O", 0.2627, 0.2548, 0.9063], ["O", 0.5145, 0.8273, 0.2318], ["Hf", 0.857, 0.187, 0.9026], ["Si", 0.6385, 0.1674, 0.2334], ["Hf", 0.629, 0.3396, 0.768], ["Si", 0.8483, 0.239, 0.3535], ["N", 0.6359, 0.4734, 0.5061], ["O", 0.5896, 0.9332, 0.4135], ["Hf", 0.3837, 0.234, 0.7616], ["Si", 0.8303, 0.8838, 0.6333], ["O", 0.8332, 0.7777, 0.5346], ["Hf", 0.5023, 0.5554, 0.4301], ["O", 0.2483, 0.8538, 0.7908], ["Hf", 0.9754, 0.6724, 0.5073], ["O", 0.478, 0.8403, 0.733], ["N", 0.5804, 0.9075, 0.9386], ["O", 0.307, 0.4102, 0.7676], ["Hf", 0.5663, 0.1179, 0.9853], ["Si", 0.162, 0.4916, 0.1287], ["O", 0.0588, 0.7096, 0.3537], ["Hf", 0.2614, 0.9748, 0.6528], ["O", 0.744, 0.531, 0.2061], ["N", 0.6786, 0.6904, 0.3526], ["O", 0.7663, 0.2297, 0.7733], ["O", 0.4674, 0.3813, 0.3703], ["O", 0.7702, 0.2096, 0.238], ["O", 0.2769, 0.7743, 0.2938], ["O", 0.0734, 0.8058, 0.5738], ["Si", 0.9569, 0.4716, 0.7014], ["O", 0.9057, 0.9882, 0.5914], ["O", 0.2156, 0.0077, 0.482], ["O", 0.1118, 0.435, 0.0084], ["Si", 0.7968, 0.6071, 0.3154], ["Si", 0.57, 0.7646, 0.9952], ["Hf", 0.5816, 0.2998, 0.4739], ["N", 0.3075, 0.5168, 0.1185], ["N", 0.5273, 0.2377, 0.8664], ["O", 0.1325, 0.194, 0.3669], ["Si", 0.3882, 0.508, 0.7053], ["O", 0.0597, 0.8331, 0.1576], ["N", 0.8551, 0.5781, 0.9994], ["N", 0.1612, 0.3969, 0.2385], ["O", 0.4074, 0.0125, 0.2976], ["Si", 0.5918, 0.7068, 0.2356]]}, "structure_after_r2scan": {"lattice_angstrom": [[11.633, -0.016, 0.022], [-0.016, 11.159, 0.163], [0.022, 0.163, 11.979]], "sites_fractional": [["O", 0.7086, 0.4434, 0.84], ["O", 0.2087, 0.0335, 0.9209], ["O", 0.9603, 0.3319, 0.3323], ["N", 0.151, 0.3925, 0.4766], ["Hf", 0.3475, 0.4061, 0.2446], ["O", 0.4831, 0.4198, 0.7308], ["O", 0.8365, 0.316, 0.9844], ["Hf", 0.7876, 0.9353, 0.1054], ["Si", 0.0974, 0.3332, 0.35], ["Hf", 0.197, 0.8196, 0.4377], ["N", 0.1672, 0.0565, 0.1486], ["Hf", 0.6385, 0.8331, 0.7983], ["Si", 0.018, 0.7081, 0.2116], ["O", 0.8623, 0.8256, 0.9981], ["Hf", 0.0113, 0.0398, 0.4784], ["O", 0.0662, 0.3714, 0.6841], ["Hf", 0.1926, 0.7186, 0.7593], ["Si", 0.7826, 0.6289, 0.1129], ["Hf", 0.1413, 0.3761, 0.8536], ["Hf", 0.6404, 0.8046, 0.4933], ["O", 0.3234, 0.2316, 0.1943], ["N", 0.7672, 0.3059, 0.4487], ["O", 0.5882, 0.2277, 0.1106], ["O", 0.9956, 0.5978, 0.65], ["Si", 0.0602, 0.9659, 0.1928], ["Si", 0.0974, 0.0579, 0.8465], ["O", 0.0904, 0.9586, 0.3292], ["N", 0.0685, 0.6067, 0.1215], ["O", 0.3065, 0.5467, 0.3624], ["N", 0.4126, 0.0505, 0.0166], ["O", 0.1216, 0.0081, 0.7225], ["Hf", 0.0143, 0.5961, 0.9555], ["O", 0.8393, 0.4303, 0.6284], ["Si", 0.82, 0.4445, 0.9184], ["Si", 0.9201, 0.8532, 0.8775], ["O", 0.9269, 0.0011, 0.1692], ["Si", 0.406, 0.7581, 0.6449], ["Si", 0.5344, 0.9693, 0.2924], ["N", 0.2804, 0.8346, 0.6126], ["O", 0.5421, 0.2369, 0.6192], ["O", 0.8947, 0.1078, 0.3834], ["N", 0.9472, 0.4586, 0.8395], ["O", 0.9763, 0.9914, 0.8872], ["N", 0.665, 0.7353, 0.11], ["Hf", 0.2493, 0.0854, 0.2961], ["O", 0.3735, 0.06, 0.7547], ["O", 0.052, 0.1971, 0.8608], ["O", 0.5858, 0.1837, 0.3365], ["N", 0.8578, 0.5562, 0.4296], ["N", 0.4931, 0.7168, 0.5368], ["O", 0.0475, 0.1839, 0.5639], ["Si", 0.1352, 0.29, 0.5871], ["Si", 0.778, 0.446, 0.501], ["O", 0.1509, 0.5654, 0.844], ["O", 0.0242, 0.7559, 0.8613], ["Si", 0.2364, 0.5184, 0.4768], ["N", 0.7575, 0.0645, 0.997], ["O", 0.1707, 0.6402, 0.514], ["N", 0.8229, 0.8482, 0.7756], ["O", 0.2524, 0.2195, 0.6326], ["Hf", 0.3534, 0.6892, 0.1822], ["Hf", 0.2778, 0.1493, 0.043], ["O", 0.434, 0.7563, 0.0406], ["Hf", 0.3824, 0.9354, 0.8884], ["O", 0.642, 0.023, 0.2055], ["O", 0.6111, 0.6909, 0.895], ["N", 0.87, 0.7005, 0.2133], ["O", 0.6765, 0.9035, 0.632], ["N", 0.3508, 0.641, 0.7244], ["N", 0.4895, 0.6059, 0.2548], ["O", 0.3551, 0.4944, 0.5556], ["O", 0.278, 0.2657, 0.904], ["O", 0.5143, 0.8376, 0.2384], ["Hf", 0.8663, 0.169, 0.9062], ["Si", 0.6522, 0.1786, 0.2199], ["Hf", 0.6455, 0.3123, 0.7481], ["Si", 0.8506, 0.2421, 0.352], ["N", 0.6325, 0.4745, 0.5073], ["O", 0.5934, 0.9468, 0.4122], ["Hf", 0.3917, 0.2503, 0.7672], ["Si", 0.8195, 0.8891, 0.6391], ["O", 0.8237, 0.7764, 0.5479], ["Hf", 0.4967, 0.5596, 0.4315], ["O", 0.2605, 0.814, 0.8684], ["Hf", 0.9728, 0.6803, 0.5021], ["O", 0.4743, 0.8414, 0.7379], ["N", 0.5753, 0.9126, 0.9353], ["O", 0.2763, 0.4078, 0.745], ["Hf", 0.5783, 0.112, 0.9852], ["Si", 0.1582, 0.4883, 0.1289], ["O", 0.0526, 0.7055, 0.3445], ["Hf", 0.2614, 0.0193, 0.6329], ["O", 0.7374, 0.5321, 0.2141], ["N", 0.6755, 0.7011, 0.3548], ["O", 0.7801, 0.205, 0.7746], ["O", 0.4591, 0.3822, 0.3805], ["O", 0.7819, 0.2252, 0.2334], ["O", 0.2789, 0.7919, 0.2977], ["O", 0.0435, 0.8477, 0.519], ["Si", 0.9532, 0.4674, 0.6984], ["O", 0.8911, 0.0002, 0.5942], ["O", 0.2292, 0.0088, 0.4679], ["O", 0.1108, 0.4225, 0.0134], ["Si", 0.7922, 0.6148, 0.3155], ["Si", 0.5674, 0.7684, 0.0011], ["Hf", 0.5857, 0.2934, 0.4663], ["N", 0.3008, 0.5282, 0.1214], ["N", 0.5406, 0.2212, 0.8541], ["O", 0.1385, 0.1952, 0.3653], ["Si", 0.3734, 0.4998, 0.695], ["O", 0.0701, 0.8295, 0.1515], ["N", 0.8396, 0.5669, 0.0001], ["N", 0.1654, 0.4018, 0.2453], ["O", 0.412, 0.0293, 0.2971], ["Si", 0.5909, 0.7136, 0.2385]]}, "run_times": ["r²SCAN and HSE06 on the channel's crystal in our DFT code (8 atoms): 26 s on 16 vCPUs (Intel Xeon).", "melt, quench and vibrations of the glass with PET-MAD, 6 runs (115 atoms): 854 to 1,051 s each on 4 vCPUs (Intel Xeon).", "r²SCAN relaxation of the glass in our DFT code, 6 runs (115 atoms): 236 to 653 s each on 16 vCPUs (AMD EPYC, Intel Xeon).", "levels of the glass in our DFT code, once with HSE06 and twice with dielectric-dependent PBE0, 6 runs (115 atoms): 371 to 862 s each on 16 vCPUs (AMD EPYC, Intel Xeon).", "melt and quench of the insulator on the channel with PET-MAD, 10 runs (228 atoms): 1,115 to 1,429 s each on 16 vCPUs (AMD EPYC).", "r²SCAN relaxation of the stack in our DFT code, 10 runs (228 atoms): 126 to 546 s each on 16 vCPUs (AMD EPYC, Intel Xeon)."]}